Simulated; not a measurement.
{"film": "CuAl2", "face": "θ-CuAl₂(101)", "precursor": "[CuI]3", "co_reactants": ["AlH(CH3)2"], "about": "A calculated cycle of thermal atomic layer deposition (ALD), in growth on one face of the film itself, so it says nothing of nucleation on another material. Its values are calculated, and use a measurement only where they say so. The precursor and the process may never have been tried, and volatility wasn't calculated. * marks an adsorbed species, (g) a gas and (s) a solid. Formulas show which atoms are joined, and no multiple bonds.", "caveat": "In rev-vdW-DF2's tests of this slab with Cl, CO and an adatom, a finer k-mesh than the energies' moved an energy of adsorption by up to 0.03 eV (2.5%), a wider cell (where the site was the same) by 0.01 eV (1.1%), and more held layers by 0.11 eV (10.4%), where the percentages are of those energies' mean size. By rev-vdW-DF2's static energies this ending would take up more Al even at the film's Al-poor limit, so a lone fragment here binds to a face that would probably be partly covered. The film is taken to be this form of the crystal, though it may grow in another, or be amorphous.", "series": ["Thermal ALD on θ-CuAl₂(101) with AlH(CH3)2, in which the metal's precursor changes", "Thermal ALD on θ-CuAl₂(101) from [CuI]3, in which the co-reactant changes", "Thermal ALD from [CuI]3 and AlH(CH3)2, in which the film or its face changes"], "conditions": "[CuI]3 at 10 Pa for 2 s, then AlH(CH3)2 at 100 Pa for 10 s, each followed by 5 s in vacuum. Single CuI units are in equilibrium with larger molecules, which are taken to land as such units with no barrier. Single AlH(CH3)2 units are in equilibrium with larger molecules, which are taken to land as such units with no barrier.", "method": {"slab": "The slab was cut from the crystal at rev-vdW-DF2's lattice (a = 6.044, c = 4.870 Å), and is 6.3 Å thick, with its lowest 42% of atoms held and Al and Cu outermost. In rev-vdW-DF2 its surface energy is 20% above that of the lowest face that was tried, (001), at chemical potentials midway between those of the film's equilibria with its two neighbouring solids.", "dft": "Plane-wave PAW DFT in our DFT code. Each adsorbed fragment and each step was calculated alone on a slab about 11 to 14 Å wide. Learned potentials proposed poses and paths, and rev-vdW-DF2 gave the structures and the adsorbates' harmonic vibrations. r²SCAN+rVV10, optB88-vdW and RPBE are single points on those. optB88-vdW is close kin to rev-vdW-DF2, so their agreement shows little. RPBE has no dispersion, and can leave a molecule unbound on those structures, which acts as a false barrier to its landing, so its kinetics means little for bulky precursors.", "network": "The steps were listed by rule: the loss of each ligand, the scissions of small fragments, chosen transfers of H and of ligands, and the ways to volatile products. A step outside that list may be faster. A metal complex or silane that any of our cycles doses is taken only in the pose in which it lands, even where a step makes it on the face. Some have a form that is lower by 0.2 to about 2 eV, so such a step can be far too slow. No step here joins C* to C2*, which can matter. The co-reactant by itself runs on all this cycle's steps, which depend on the precursor's ligands, so its own deposit, and whether growth counts as self-limited, can differ greatly between cycles on one face.", "rates": "Harmonic transition-state theory, on the adsorbates' own modes less a saddle's lowest, with those under 50 cm⁻¹ raised to that, and ideal gases with their full entropy. There's no tunnelling, and equivalent paths count once. Diffusion and a molecule's landing in its adsorbed state are assumed to have no barrier. An atom joins or leaves a solid, with no barrier, as a bare adatom. On a flat face a lone one usually lies well above the solid, so the last ligand may leave more easily at a real step or island. A metal atom can also do so with one of the face's O, as at a kink, and in a further run with one halogen. Either can give etching, which may or may not be real. Where DFT's layers of a compound film's own elements, or of Al or Zn, gather into islands, atoms also pass straight between those and the solids, which can speed etching as well as growth, though a step's values are a lone adatom's. Other atoms first have to leave theirs.", "simulation": "Our own mean-field rate equations, with 15 sites a nm² and nothing fitted to measurements, ran from the clean face for up to 100 cycles. Residues can go on building up for thousands, so even a growth that isn't marked as still changing may later fall, or stop. By-products never return, one with a metal, Si or B but no C or H leaves no faster than its vapour pressure in that functional allows (where it isn't also a reactant, and the calculated solids and 100 Pa of O2 can make it up; RPBE's is often many powers of ten above the others', and can give false etching), and the face keeps its structure. In a cycle, residues stay on top and block the face, and a solid that their chemical potentials favour is only noted. The precursor was also run by itself, on the steps that all its cycles on this face share, and once more with its metal's carbides, nitrides, oxides and phosphides free to grow and one atomic layer of the film within reach. Any carbon of its own can also become graphite, with no barrier, in a third such run, and in no other. In those three its own O, and its N except on a nitride, are crowded as its other fragments are. No other solid has a surface of its own, so the model can miss the growth of an oxide that ends a real window. The cycles ended sooner only where they repeated exactly, or were very slow to integrate. Any others are marked as still changing if their deposit varied by over 5% plus 0.005 atoms a nm² in the last 30, unless they swing. A swing's mean can depend on the time steps. The metal and each calculated compound of the film's two elements can grow, with no barrier to nucleation or to mixing, though a bare metal atom reaches a compound only through its pure solid, and one atomic layer of the earlier film can react in each cycle, or in the whole of a reactant's run by itself. Many windows rest on that depth. Bare foreign adatoms that are under 1e-20 a site name no solid, unless the face also holds islands of them, or bare carbon chains.", "crowding": "A fragment's binding weakens as in DFT's layers of it, or of one with the same two or more atoms other than H, and steeply beyond the densest, which a small cell can make too sharp for a large ligand. Any other, and NH3, is raised by the layer's spreading pressure times its van der Waals footprint, and if it's volatile by at most its binding. Any attraction in DFT's layers is left out, unless single atoms gather into islands. A gas with a calculated vapour pressure counts as volatile above 1e-4 Pa, a sharp switch that can itself start or stop the growth. Only this cycle's own layers lend their curves, so another cycle on this face may crowd the same fragment differently. A molecule that may lie on top of the layer takes almost no room, so one that evaporates slowly can pile up past a layer. A metal complex's saddle is raised as its reactants are, and any other by the mean of its two sides. There are no hydrogen bonds between unlike species, so NH3 and H2O are hindered too much. In 5678 of our rev-vdW-DF2 calculations of a fragment or a saddle in a layer of another, made after this rule was chosen, the mean rise was 0.52 eV, and 0.80 eV by this rule, whose mean error was 0.50 eV (77% of the rises' mean size). 40% of those layers were of O, CO, Cl or F, and 75% on pure metals. A full layer can jam, since a step's products need their whole size in it, which can give a false lack of growth. Growth can be very sensitive to those sizes: making one residue 7% smaller cut one cycle's a hundredfold, and giving fragments that differ only in H their own sizes, in place of one, moved some onsets by over 200 K, in several functionals alike. The model also assumes that H crowds only H, that bare metal atoms crowd only each other, that a co-reactant's own O, N, halogen, Si, B, Al or Zn species crowd only each other (but for O beside a halide or oxide precursor), and that all the rest crowd each other. In DFT's layers those groups do crowd each other. The assumption stands in for a real layer's defects and for reactions on top of it, so the groups' amounts can add up to more than a real face holds. One further run has a single group."}, "checks_against_measurements": ["This model missed our pass mark against published processes (70% of each outcome right, and temperatures within 50 K, better than guessing their median and 75% in order). So did an earlier version, whose cases guided its changes. It ran at its own doses, on flat faces, and is fitted to no case, but wasn't built blind to any. Growth counted, self-limited or not, at any temperature that the paper tried, unless one foreign solid stayed favoured. The figures are rev-vdW-DF2's. Its new cases are too few for a pass. Of 6 processes that grew the metal, it grew it in 3, but all of those are just old cases with one more dose. In 6 that grew an oxide or a nitride, it grew no metal, but nothing else either. For 7 precursors, its temperatures of decomposition were a mean 219 K from the published ones (42% of the absolute temperature; +162 K with its sign), or 120 K (23%; +40 K) if their carbon can become graphite, against 85 K for guessing their median. Many of the published ones are only upper bounds, and one is disputed. On the old cases, which are no test of the changes, it grew the metal in 19 of the 24 that did (RPBE in 4, and rev-vdW-DF2 in 2 if every adsorbate crowds every other), and wrongly in 3 of the 11 that didn't. It was off by 78 K (16%; +58 K) in 18 lowest reported temperatures of growth, against 47 K for guessing, and by 267 K (50%; +255 K) in 8 of decomposition, or 126 K (24%; +37 K) with graphite, against 86 K. Temperatures outside 50 to 650 °C count as those ends, and without graphite 9 of the 15 precursors didn't decompose below 650 °C. Most of the processes that grew the metal burn the ligands of Ru, Rh or Ir, and none confirms the model's growth from a chloride, or of a silicide or an aluminide.", "The model also missed our pass mark on published processes for Co, Cu, Ni, Pt, W and four nitrides, with no silicide or aluminide among them. They were listed beforehand, but the model was then changed after runs on closely related cycles, and a few weren't calculated. In rev-vdW-DF2 it grew the metal in 13 of 15 that did (7 if every adsorbate crowds every other, and 4 in RPBE), though two of those were only a Cu precursor's own decomposition. The count stayed at 13 until more of nitrogen's steps were added, which made it 14, but that came after these results had been seen, so the gain is no test. It grew the metal in just 2 of 12 more that had been set aside as poorer tests. It grew a conducting nitride in 2 of 10 that did, and only from 450 °C. Of 28 that gave an oxide, another nitride or nothing, it wrongly grew the conductor in 11 (4 with that crowding), and nothing in 14. With O₂ or O₃ as the only co-reactant, all 12 processes of Co, Cu, Ni and W really gave oxides, but it gave the metal in 7. It was off by a mean 122 K (23% of the absolute temperature; +89 K with its sign) in 11 lowest reported temperatures of growth, most of all on the nitrides, against 79 K for guessing their median. In 11 temperatures of decomposition, many only bounds and none on Cu or Ni, it was off by 264 K (51%; +264 K), or 135 K (26%; +84 K) with graphite, against 66 K. Those figures count as 650 °C the 2 that didn't grow below that, and the 7 that didn't decompose (1 with graphite).", "Against the tabulated enthalpies of 26 whole reactions of 12 precursors (halides, carbonyls and RuO₄), for each molecule of precursor, the mean absolute error was 1.57 eV (47% of the mean size) in rev-vdW-DF2, 1.59 (47%) in r²SCAN+rVV10, 1.94 (57%) in optB88-vdW and 1.76 (52%) in RPBE. Every one was too far uphill in every method, so the methods' spread doesn't show this error. VASP repeated three of them in all but RPBE, and was a further 0.05 to 0.36 eV uphill (2% to 13% of the error). In rev-vdW-DF2, 93 differences between them of over 0.3 eV (5.1 on average) were 15% off, and 95% had the right sign. So rev-vdW-DF2 missed our pass mark (0.5 eV and 15%). For 3 that burn two precursors' ligands, the mean absolute error was 5.53 eV (8.9% of the mean size) in rev-vdW-DF2, 4.46 (7.1%) in r²SCAN+rVV10, 5.67 (9.1%) in optB88-vdW and 4.88 (7.8%) in RPBE. So rev-vdW-DF2 missed our pass mark (the same).", "Against 15 barriers of small molecules on Ru, Rh, Ir and NiAl, derived from measurements (three are those of functionals that match molecular beams, one of them RPBE), the mean absolute error was 0.41 eV (46% of the mean size) in rev-vdW-DF2, 0.50 (55%) in r²SCAN+rVV10, 0.35 (39%) in optB88-vdW and 0.16 (18%) in RPBE. On average rev-vdW-DF2 put the 7 from the gas 0.56 eV (77%) too low, the 5 splittings on the surface 0.29 eV (31%) too low and the 3 recombinations 0.28 eV (22%) too high. In rev-vdW-DF2, 29 differences between them of over 0.2 eV (0.87 on average) were 58% off, and 86% had the right sign. So rev-vdW-DF2 missed our pass mark (0.2 eV and 25%, with differences under 50% off and 85% right in sign). RPBE met it. Trends between faces are barely tested. No measured case had a halogen, a precursor or a large ligand, or was on Mo or a silicide.", "Against 9 binding energies of H, O and small molecules on Ru, Rh and Ir, derived from measurements, the mean absolute error was 0.33 eV (29% of the mean size) in rev-vdW-DF2, 0.49 (43%) in r²SCAN+rVV10, 0.33 (29%) in optB88-vdW and 0.29 (25%) in RPBE. In rev-vdW-DF2, all of them were too strong. RPBE's error is mostly that of NH₃ and two alkanes, which it binds too weakly or not at all. In rev-vdW-DF2, 7 differences between them of over 0.2 eV (0.61 on average) were 25% off, and 100% had the right sign. So rev-vdW-DF2 missed our pass mark (0.2 eV and 25%, with differences under 50% off and 85% right in sign). Trends between faces are barely tested. No measured case had a halogen, a precursor or a large ligand, or was on Mo or a compound."], "this_network": {"fragments": 46, "steps": {"with a saddle": 71, "with no saddle on their lowest proposed path": 1, "with an estimated top": 3, "dropped, since a fragment of theirs falls apart by itself": 1}, "layers": 10}, "how_steps_are_given": "Each functional's list is the reaction energy and the barrier (electronic, in eV), and log10 of the rate constant per second at 200, 300 and 400 °C. All are for the bare face, and count from reactants that lie apart, so crowding changes them. A rate is the constant times each reactant's coverage, and a landing's is for one site at its dose's pressure. The bonds and the prefactor are rev-vdW-DF2's, and the prefactor goes with the electronic barrier at 300 °C. The lists of fastest steps rank only scissions, chosen transfers and desorption, and not additions or most other reverse steps, which may be faster.", "cycle": {"simulation": "rev-vdW-DF2's at 50 °C", "outcome": "unlimited growth, off the film's composition, with solid CuI favoured; a dose converts or removes nearly all of the main solid within reach, so the amounts may depend on that assumed depth; the co-reactant by itself, from the clean face, goes on depositing its own metal", "its last cycle's balance for each Cu atom, to two figures, without traces but with side reactions, which an endless supply of gas can make huge": "2 [AlH(CH3)2]2(g) + 0.64 AlH(CH3)2(g) + 0.29 [CuI]3(g) → 0.22 CuAl2(s) + 0.78 CuAl(s) + 2.9 Al(CH3)3(g) + 0.33 Al(CH3)2I(g) + 0.17 Al(CH3)I2(g) + 0.093 AlI3(g) + 2.3 H2(g)", "route": "One closed route along that cycle's net flows, for one unit of CuAl. Others run beside it, so its net reaction needn't be the balance.", "net": {"reaction": "2 [AlH(CH3)2]2(g) + 1/3 [CuI]3(g) → CuAl(s) + 2 Al(CH3)3(g) + Al(CH3)2I(g) + 2 H2(g)", "electronic energy, and free energy at 200, 300 and 400 °C with each gas at 1 bar, in eV": {"rev-vdW-DF2": [-0.12, -2.03, -2.4, -2.76], "r²SCAN+rVV10": [-0.11, -2.02, -2.38, -2.75], "optB88-vdW": [0.13, -1.79, -2.15, -2.52], "RPBE": [-0.05, -1.96, -2.32, -2.69]}, "agreement": "The functionals agree on the sign at 300 °C, where they differ by up to 0.25 eV, or 11% of its mean size.", "by_other_methods": {"about": "Enthalpy at 298 K, partly from measurement. The gases and the solid's free atoms are in each method, in Gaussians, with rev-vdW-DF2's vibrations. The atoms condense by their elements' measured enthalpies of sublimation (CRC Handbook, 2000), and a compound forms from its elements in rev-vdW-DF2. It has no spin–orbit coupling, whose lowering of a heavy atom would put deposition further downhill. No rate or simulation uses it. Against the tabulated enthalpies of 12 reductions of gaseous halides and oxides by H₂, the mean absolute error was 0.46 eV (20% of the mean size) in ωB97M-V, 0.55 (23%) in ωB97M(2) and 0.35 (15%) in CCSD(T). So ωB97M-V missed our pass mark (0.5 eV and 15%). On the 26 reactions by which the slabs' methods were checked, the mean absolute error was 0.72 eV (21% of the mean size) in ωB97M-V, 0.85 (25%) in ωB97M(2) and 0.32 (9.4%) in CCSD(T). On the 3 that burn ligands, the mean absolute error was 1.68 eV (2.7% of the mean size) in ωB97M-V, 1.68 (2.7%) in ωB97M(2) and 0.32 (2.1%) in CCSD(T) (on the 1 that gave a value). No scored case had Rh or Ir.", "enthalpy_at_25_°C_eV": {"CCSD(T)": 0.2, "ωB97M-V": 0.02, "ωB97M(2)": 0.26}}}, "doses": [{"dose": "[CuI]3", "sum": "1/3 [CuI]3(g) → Cu(s) + I*", "steps": [{"step": "[CuI]3(g) → 3 CuI*", "times": "1/3", "rev-vdW-DF2": [-4.59, 0.0, 3.5, 3.5, 3.5], "r²SCAN+rVV10": [-5.46, 0.0, 3.5, 3.5, 3.4], "optB88-vdW": [-4.44, 0.0, 3.5, 3.5, 3.4], "RPBE": [-3.01, 0.0, 3.5, 3.5, 3.5]}, {"step": "CuI* → Cu* + I*", "rev-vdW-DF2": [-0.1, 0.03, 11.8, 11.8, 11.9], "r²SCAN+rVV10": [-0.11, 0.05, 11.6, 11.7, 11.8], "optB88-vdW": [-0.11, 0.02, 11.9, 11.9, 12.0], "RPBE": [-0.14, 0.03, 11.8, 11.9, 11.9], "bonds_at_the_saddle": "Cu–I 3.33 Å", "log10_prefactor": 12.1}, {"step": "Cu* → Cu(s)", "reaction_energy_eV": {"rev-vdW-DF2": 0.0, "r²SCAN+rVV10": 0.02, "optB88-vdW": -0.02, "RPBE": 0.13}}]}, {"dose": "AlH(CH3)2", "sum": "Cu(s) + 2 [AlH(CH3)2]2(g) + I* → CuAl(s) + 2 Al(CH3)3(g) + Al(CH3)2I(g) + 2 H2(g)", "steps": [{"step": "[AlH(CH3)2]2(g) → 2 AlH(CH3)2*", "times": "2", "rev-vdW-DF2": [-1.19, 0.0, 4.8, 4.4, 2.9], "r²SCAN+rVV10": [-1.57, 0.0, 4.9, 4.8, 4.2], "optB88-vdW": [-1.21, 0.0, 4.8, 4.5, 3.1], "RPBE": [-0.15, 0.0, 3.0, 1.3, -0.3]}, {"step": "AlH(CH3)2* → Al(CH3)2* + H*", "times": "3", "rev-vdW-DF2": [-0.11, 0.13, 12.5, 12.7, 12.9], "r²SCAN+rVV10": [-0.16, 0.11, 12.7, 12.9, 13.0], "optB88-vdW": [-0.08, 0.13, 12.4, 12.7, 12.8], "RPBE": [-0.16, 0.13, 12.5, 12.7, 12.9], "bonds_at_the_saddle": "Al–H 2.77 Å", "log10_prefactor": 13.8}, {"step": "AlH(CH3)2* → AlH(CH3)* + CH3*", "rev-vdW-DF2": [-0.05, 0.25, 9.3, 9.8, 10.1], "r²SCAN+rVV10": [-0.07, 0.17, 10.3, 10.6, 10.8], "optB88-vdW": [0.0, 0.3, 8.8, 9.4, 9.8], "RPBE": [-0.04, 0.36, 8.3, 8.9, 9.4], "bonds_at_the_saddle": "Al–C 2.48 Å", "log10_prefactor": 12.0}, {"step": "Al(CH3)2* + I* → Al(CH3)2I*", "rev-vdW-DF2": [0.15, 0.24, 8.8, 9.2, 9.6], "r²SCAN+rVV10": [0.19, 0.33, 7.8, 8.5, 8.9], "optB88-vdW": [0.16, 0.22, 9.0, 9.4, 9.7], "RPBE": [0.24, 0.31, 8.0, 8.6, 9.0], "bonds_at_the_saddle": "Al–I 3.06 Å", "log10_prefactor": 11.3}, {"step": "Al(CH3)2I* → Al(CH3)2I(g)", "rev-vdW-DF2": [1.3, 1.3, 4.3, 6.5, 8.0], "r²SCAN+rVV10": [1.53, 1.53, 1.9, 4.5, 6.4], "optB88-vdW": [1.32, 1.32, 4.1, 6.4, 7.9], "RPBE": [0.41, 0.41, 13.0, 13.1, 13.1], "log10_prefactor": 17.9}, {"step": "Al(CH3)2* + CH3* → Al(CH3)3*, with no saddle by assumption", "times": "2", "note": "Many starts of Al(CH3)3* fell apart as they relaxed on the learned potential PET-MAD, so the simulation lets it split and rejoin with no saddle, beside any path that has one. DFT didn't test that.", "reaction_energy_eV": {"rev-vdW-DF2": 0.31, "r²SCAN+rVV10": 0.38, "optB88-vdW": 0.32, "RPBE": 0.43}}, {"step": "Al(CH3)3* → Al(CH3)3(g)", "times": "2", "rev-vdW-DF2": [0.87, 0.87, 8.7, 10.1, 11.1], "r²SCAN+rVV10": [1.08, 1.08, 6.4, 8.3, 9.5], "optB88-vdW": [0.9, 0.9, 8.4, 9.9, 10.9], "RPBE": [0.03, 0.03, 13.0, 13.1, 13.1], "log10_prefactor": 17.8}, {"step": "AlH(CH3)* + H* → AlH2(CH3)*", "rev-vdW-DF2": [0.1, 0.29, 9.6, 10.1, 10.5], "r²SCAN+rVV10": [0.26, 0.38, 8.7, 9.3, 9.8], "optB88-vdW": [0.06, 0.29, 9.6, 10.2, 10.5], "RPBE": [0.14, 0.35, 9.0, 9.6, 10.0], "bonds_at_the_saddle": "Al–H 2.51 Å", "log10_prefactor": 12.7}, {"step": "AlH2(CH3)* → AlH2* + CH3*", "rev-vdW-DF2": [0.26, 0.57, 6.6, 7.6, 8.4], "r²SCAN+rVV10": [0.16, 0.41, 8.3, 9.1, 9.6], "optB88-vdW": [0.27, 0.57, 6.6, 7.6, 8.4], "RPBE": [0.34, 0.73, 4.9, 6.3, 7.2], "bonds_at_the_saddle": "Al–C 2.57 Å", "log10_prefactor": 12.7}, {"step": "AlH2* → AlH* + H*", "rev-vdW-DF2": [-0.13, 0.32, 10.1, 10.7, 11.1], "r²SCAN+rVV10": [-0.33, 0.19, 11.5, 11.8, 12.0], "optB88-vdW": [-0.04, 0.4, 9.3, 10.0, 10.4], "RPBE": [-0.23, 0.25, 10.9, 11.3, 11.6], "bonds_at_the_saddle": "Al–H 2.24 Å", "log10_prefactor": 13.5}, {"step": "AlH* → Al* + H*", "rev-vdW-DF2": [-0.29, 0.28, 10.0, 10.5, 10.8], "r²SCAN+rVV10": [-0.44, 0.32, 9.6, 10.1, 10.5], "optB88-vdW": [-0.25, 0.29, 9.9, 10.4, 10.7], "RPBE": [-0.23, 0.38, 8.9, 9.6, 10.0], "bonds_at_the_saddle": "Al–H 2.01 Å", "log10_prefactor": 12.9}, {"step": "2 H* → H2*", "times": "2", "rev-vdW-DF2": [0.45, 1.13, 1.8, 3.9, 5.4], "r²SCAN+rVV10": [0.78, 1.2, 1.1, 3.3, 4.8], "optB88-vdW": [0.41, 1.2, 1.1, 3.3, 4.9], "RPBE": [0.34, 1.17, 1.5, 3.6, 5.1], "bonds_at_the_saddle": "H–H 1.23 Å", "log10_prefactor": 13.9}, {"step": "H2* → H2(g)", "times": "2", "rev-vdW-DF2": [0.04, 0.04, 11.5, 11.4, 11.4], "r²SCAN+rVV10": [0.04, 0.04, 11.6, 11.5, 11.4], "optB88-vdW": [0.06, 0.06, 11.4, 11.3, 11.3], "RPBE": [-0.01, 0.0, 12.1, 11.9, 11.7], "log10_prefactor": 11.8}, {"step": "1/2 Cu(s) + Al* → 1/2 CuAl2(s)", "reaction_energy_eV": {"rev-vdW-DF2": -0.27, "r²SCAN+rVV10": -0.19, "optB88-vdW": -0.28, "RPBE": -0.27}}, {"step": "CuAl2(s) → CuAl(s) + Al*", "times": "1/2", "reaction_energy_eV": {"rev-vdW-DF2": 0.08, "r²SCAN+rVV10": -0.05, "optB88-vdW": 0.08, "RPBE": 0.08}}, {"step": "Cu(s) + Al* → CuAl(s)", "times": "1/2", "reaction_energy_eV": {"rev-vdW-DF2": -0.46, "r²SCAN+rVV10": -0.43, "optB88-vdW": -0.48, "RPBE": -0.46}}]}]}, "competing_reactions": {"fastest_steps_of_each_reactant_and_ligand": {"CuI*": [{"step": "CuI* → Cu* + I*", "values": "as above"}, {"step": "CuI* + Al* → AlI* + Cu*", "rev-vdW-DF2": [0.1, 0.32, 9.1, 9.7, 10.1], "r²SCAN+rVV10": [0.23, 0.52, 6.9, 7.9, 8.6], "optB88-vdW": [0.05, 0.29, 9.4, 9.9, 10.3], "RPBE": [-0.15, 0.26, 9.7, 10.2, 10.5], "bonds_at_the_saddle": "Cu–I 3.11 Å, I–Al 2.81 Å", "log10_prefactor": 12.5}, {"step": "Al(CH3)2* + CuI* → Al(CH3)2I* + Cu*", "rev-vdW-DF2": [0.05, 0.25, 8.2, 8.7, 9.0], "r²SCAN+rVV10": [0.08, 0.47, 5.9, 6.8, 7.4], "optB88-vdW": [0.05, 0.21, 8.7, 9.1, 9.3], "RPBE": [0.11, 0.31, 7.6, 8.1, 8.6], "bonds_at_the_saddle": "Cu–I 3.28 Å, Al–I 2.80 Å", "log10_prefactor": 10.9}, {"step": "CuI* → CuI(g)", "rev-vdW-DF2": [3.29, 3.29, -18.4, -12.5, -8.3], "r²SCAN+rVV10": [3.84, 3.84, -24.3, -17.3, -12.5], "optB88-vdW": [3.23, 3.23, -17.8, -12.0, -7.9], "RPBE": [2.54, 2.54, -10.5, -5.9, -2.8], "log10_prefactor": 16.4}], "AlH(CH3)2*": [{"step": "AlH(CH3)2* → Al(CH3)2* + H*", "values": "as above"}, {"step": "AlH(CH3)2* → AlH(CH3)* + CH3*", "values": "as above"}, {"step": "AlH(CH3)2* + CuI* → AlH(CH3)2I* + Cu*", "rev-vdW-DF2": [-0.08, 0.56, 6.4, 7.5, 8.2], "r²SCAN+rVV10": [-0.13, 0.88, 3.0, 4.7, 5.8], "optB88-vdW": [-0.05, 0.52, 6.9, 7.8, 8.5], "RPBE": [-0.06, 0.56, 6.5, 7.5, 8.3], "bonds_at_the_saddle": "Cu–I 2.73 Å, Al–I 3.02 Å", "log10_prefactor": 12.4}, {"step": "AlH(CH3)2* → AlH(CH3)2(g)", "rev-vdW-DF2": [1.37, 1.37, 3.1, 5.5, 7.1], "r²SCAN+rVV10": [1.66, 1.66, 0.0, 2.9, 4.9], "optB88-vdW": [1.39, 1.39, 2.9, 5.3, 6.9], "RPBE": [0.76, 0.76, 9.6, 10.8, 11.7], "log10_prefactor": 17.5}], "CH3*": [{"step": "CH3* → CH2* + H*", "rev-vdW-DF2": [0.57, 1.35, -0.9, 1.4, 3.0], "r²SCAN+rVV10": [0.5, 1.33, -0.6, 1.6, 3.2], "optB88-vdW": [0.6, 1.42, -1.6, 0.8, 2.5], "RPBE": [0.72, 1.47, -2.1, 0.4, 2.2], "bonds_at_the_saddle": "C–H 1.92 Å", "log10_prefactor": 13.3}, {"step": "CH3* → CH3(g)", "rev-vdW-DF2": [2.19, 2.19, -6.5, -2.7, 0.0], "r²SCAN+rVV10": [2.18, 2.18, -6.4, -2.6, 0.1], "optB88-vdW": [2.18, 2.18, -6.4, -2.6, 0.0], "RPBE": [1.79, 1.79, -2.3, 0.8, 2.9], "log10_prefactor": 16.6}]}, "the_precursor_alone": {"about": "One dose and purge of the precursor on the clean face at 400 °C, in rev-vdW-DF2's simulation.", "gases_given_off_less_taken_up_per_nm2": {"I2(g)": 77000, "[CuI]3(g)": -51000, "[CuI]4(g)": -210, "I(g)": 13, "AlI3(g)": 10, "[CuI]2(g)": -0.29, "CuI(g)": -0.16}, "left_on_each_nm2": {"Cu*": 6.5, "I*": 5.3, "CuI*": 0.45}, "doubt": "For its gases to leave at 400 °C, the model's crowding has to weaken their binding: I2's by at least 1.2 eV. On a real face they may stay, or react in another way.", "one_of_its_routes": "[CuI]3(g) → 3 Cu(s) + 3/2 I2(g)", "steps": [{"step": "[CuI]3(g) → 3 CuI*", "values": "as above"}, {"step": "CuI* → Cu* + I*", "times": "3", "values": "as above"}, {"step": "2 I* → I2(g)", "times": "3/2", "note": "No minimum was found for I2*, whose pieces stand for it.", "rev-vdW-DF2": [3.49, 3.49, -20.9, -14.6, -10.2], "r²SCAN+rVV10": [3.94, 3.94, -25.8, -18.6, -13.6], "optB88-vdW": [3.51, 3.51, -21.2, -14.9, -10.4], "RPBE": [2.81, 2.81, -13.7, -8.7, -5.1], "log10_prefactor": 16.0}, {"step": "Cu* → Cu(s)", "times": "3", "values": "as above"}]}, "by_thermodynamics": {"about": "Each reactant's most favourable overall reaction by itself or with the film, whatever its rate, among the calculated solids and this network's gases, by rev-vdW-DF2's free energy at 300 °C.", "[CuI]3": {"reaction": "4 CuAl2(s) + [CuI]3(g) → AlI3(s) + 7 CuAl(s)", "electronic energy, and free energy at 200, 300 and 400 °C with each gas at 1 bar, in eV": {"rev-vdW-DF2": [-4.59, -3.45, -3.22, -3.0], "r²SCAN+rVV10": [-5.38, -4.24, -4.02, -3.8], "optB88-vdW": [-4.88, -3.74, -3.52, -3.29], "RPBE": [-2.66, -1.52, -1.29, -1.07]}, "agreement": "The functionals agree on the sign at 300 °C, where they differ by up to 2.73 eV, or 91% of its mean size."}, "AlH(CH3)2": {"reaction": "5/3 CuAl2(s) + AlH(CH3)2(g) → 2/3 Al4C3(s) + 5/3 CuAl(s) + 7/2 H2(g)", "electronic energy, and free energy at 200, 300 and 400 °C with each gas at 1 bar, in eV": {"rev-vdW-DF2": [-0.55, -1.9, -2.07, -2.25], "r²SCAN+rVV10": [-0.7, -2.04, -2.22, -2.4], "optB88-vdW": [-0.76, -2.11, -2.28, -2.46], "RPBE": [0.45, -0.9, -1.07, -1.25]}, "agreement": "The functionals agree on the sign at 300 °C, where they differ by up to 1.21 eV, or 63% of its mean size."}}, "decomposition_in_the_gas": {"method": "Single points in Gaussian bases in our DFT code, on PBE0-D3(BJ) structures, for the single steps that a search with the learned potential OrbMol-v2 found likeliest. Saddles have transition-state theory's rates, and bonds that break without one a ceiling, from rejoining at every collision. The rates are for 10 Pa of the vapour in 100 Pa of N2, and are forward ones alone, so less is lost where the products rejoin. Surfaces, chains and routes of several steps aren't counted, and can be far faster. Against 5 measured rates of silanes' and aluminium alkyls' eliminations at high pressure, the rates were off by a mean factor of 18.1 in ωB97M-V, 19.8 in PBE0-D3(BJ) and 86.0 in r²SCAN-D4. As free-energy barriers, in ωB97M-V, 8 differences between them of over 0.2 eV (0.68 on average) were 29% off, and 100% had the right sign. So ωB97M-V missed our pass mark (tenfold, with differences under 50% off and 85% right in sign). No transition metal's rate was checked, nor the slowing at low pressure. These rates aren't in the simulation.", "[CuI]3": {"fastest_at_400_°C": "CuI → Cu + I", "doubts": ["These are the rates of the route through single CuI alone, and neither the vapour's rate nor a ceiling on it: at 300 °C it's mostly oligomers, which may decompose far faster by themselves."], "log10 of the calculated channels' forward rate per second at 200, 300 and 400 °C": {"ωB97M-V": [-33.1, -24.8, -18.9], "PBE0-D3(BJ)": [-33.4, -25.0, -19.1], "r²SCAN-D4": [-36.4, -27.5, -21.3], "ωB97M(2)": [-36.5, -27.6, -21.3]}, "notes_on_the_results": {"doubts": ["The splitting of Cu2I2 or Cu3I3 or Cu4I4 isn't counted as decomposition. In ωB97M-V, under 0.1% of the formula units in 10 Pa are single CuI at 100 °C, and under 0.1% at 400 °C. The total lacks their reactions with each other, and the oligomers' own channels."]}}, "AlH(CH3)2": {"fastest_at_400_°C": "AlH(CH3)2 → AlH(CH3) + CH3", "log10 of a ceiling on the calculated channels' forward rate per second at 200, 300 and 400 °C": {"ωB97M-V": [-20.9, -14.0, -9.5], "PBE0-D3(BJ)": [-19.9, -12.5, -7.8], "r²SCAN-D4": [-18.8, -11.5, -6.9], "ωB97M(2)": [-21.1, -13.9, -9.3], "CCSD(T)": [-20.2, -13.2, -8.7]}, "notes_on_the_results": {"doubts": ["The splitting of Al2H2(CH3)4 or Al3H3(CH3)6 isn't counted as decomposition. In ωB97M-V, under 0.1% of the formula units in 10 Pa are single AlH(CH3)2 at 100 °C, and 99.9% at 400 °C. The total lacks their reactions with each other, and the oligomers' own channels."]}}}}, "simulated_growth": {"about": "Simulated every 25 °C. Growth is the metal's atoms a nm² in the last cycle, and counts from 0.15. It's unlimited, as in chemical vapour deposition, if it's over 30 or if a dose of the precursor by itself still deposits over a quarter as much after 200 to 1,900 s of it, on the shared steps, which lack any traps or routes that this cycle's add. That deposit may then still be changing, by tenfold or more. What one reactant deposits otherwise is named at about that share, and etching is a net loss of the metal. Such rates assume an endless supply of gas. Self-limited growth needn't be saturated, since the cycle may clear the residues that stop a reactant by itself. A window is where growth is self-limited, the metal's share of the deposit is within 9 at.% of the film's, the precursor doesn't go on depositing with its residues, and no foreign solid is named. One is named only if it's favoured at the end of every dose (in unlimited growth, of the precursor's), among the elements and the incomplete set of compounds, nearly all binary, that were calculated. The face also has to hold over one atom a nm² of each of its foreign elements, even if only in whole ligands, so a solid may be favoured within a window too. Of several, the one that gains most for each of its atoms is named, though another may be more stable. All four functionals put every checked deposition from a halide, a carbonyl or RuO4 too far uphill, by about half of its enthalpy's mean size, so a lack of growth, or etching, may be false even where they agree.", "doubt": "For this halide the functionals may err downhill. rev-vdW-DF2's enthalpy of 1/4 [CuI]4(g) → Cu(s) + 1/2 I2(g) at 25 °C is 0.16 eV, 62% under ωB97M-V's 0.42 (which uses the metal's measured sublimation), and optB88-vdW's is near it. So their growth, above all by the precursor alone, may be false or begin too cold. Any metal from the precursor by itself grows at this compound face's rates, though it would soon cover the face, so such growth may be false. AlI3 leaves as fast as its vapour pressure in the model allows at 50 °C in r²SCAN+rVV10; 75 °C in optB88-vdW. That rate is an upper bound, and the pressure can be several powers of ten off, so any etching, onset or end of growth there is unsure. In rev-vdW-DF2 CuI's dose is over 10,000 times its vapour pressure at 50 to 175 °C, so it would probably just condense there. The model doesn't let it, so any growth there may be false. In rev-vdW-DF2 at 50 to 175 °C a dose converts or removes nearly all of the main solid in the one layer within reach, so with a deeper reach it might go on. Near or below the simulated amounts of Cu* and I*, DFT's layers rebuild the face or react, so their saturation is unsure, and a real face may go on reacting.", "rev-vdW-DF2": {"outcomes": {"50 °C": "unlimited growth, off the film's composition, with solid CuI favoured; a dose converts or removes nearly all of the main solid within reach, so the amounts may depend on that assumed depth; the co-reactant by itself, from the clean face, goes on depositing its own metal", "75 °C": "unlimited growth, with solid CuI favoured; a dose converts or removes nearly all of the main solid within reach, so the amounts may depend on that assumed depth; the co-reactant by itself, from the clean face, goes on depositing its own metal", "100 to 175 °C": "unlimited growth, off the film's composition, with solid CuI favoured; a dose converts or removes nearly all of the main solid within reach, so the amounts may depend on that assumed depth; the co-reactant by itself, from the clean face, goes on depositing its own metal", "200 to 650 °C": "unlimited growth, off the film's composition; the co-reactant by itself, from the clean face, goes on depositing its own metal"}, "°C": [100, 150, 200, 250, 300, 350, 400], "Cu in a cycle": [110, 300, 2000, 11000, 43000, 130000, 150000], "Al in a cycle": [540, 7000, 66000, 400000, 1600000, 3500000, 4000000], "Cu from the precursor alone": [14, 210, 1900, 11000, 44000, 130000, 150000], "atoms from AlH(CH3)2 alone, in one dose after a long exposure of the clean face": [400, 6600, 63000, 380000, 1500000, 3500000, 3900000]}, "r²SCAN+rVV10": {"outcomes": {"50 °C": "unlimited growth, with solid CuI favoured; a dose converts or removes nearly all of the main solid within reach, so the amounts may depend on that assumed depth; the co-reactant by itself, from the clean face, goes on depositing its own metal", "75 to 125 °C": "unlimited growth, off the film's composition, with solid CuI favoured; a dose converts or removes nearly all of the main solid within reach, so the amounts may depend on that assumed depth; the co-reactant by itself, from the clean face, goes on depositing its own metal", "150 to 200 °C": "unlimited growth, off the film's composition, with solid CuI favoured; the co-reactant by itself, from the clean face, goes on depositing its own metal", "225 to 450 °C": "unlimited growth, off the film's composition; the co-reactant by itself, from the clean face, goes on depositing its own metal", "475 to 650 °C": "unlimited growth, off the film's composition, with solid C favoured; the co-reactant by itself, from the clean face, goes on depositing its own metal"}, "°C": [100, 150, 200, 250, 300, 350, 400], "Cu in a cycle": [160, 1000, 7400, 37000, 140000, 240000, 240000], "Al in a cycle": [2600, 27000, 140000, 490000, 1200000, 2400000, 3500000], "Cu from the precursor alone": [68, 920, 7300, 37000, 140000, 240000, 240000], "atoms from AlH(CH3)2 alone, in one dose after a long exposure of the clean face": [2500, 26000, 140000, 450000, 1100000, 2200000, 3300000]}, "optB88-vdW": {"outcomes": {"50 °C": "self-limited growth, off the film's composition; a dose converts or removes nearly all of the main solid within reach, so the amounts may depend on that assumed depth", "75 °C": "unlimited growth, off the film's composition, with solid CuI favoured; a dose converts or removes nearly all of the main solid within reach, so the amounts may depend on that assumed depth", "100 to 125 °C": "unlimited growth, with solid CuI favoured; a dose converts or removes nearly all of the main solid within reach, so the amounts may depend on that assumed depth; the co-reactant by itself, from the clean face, goes on depositing its own metal", "150 to 200 °C": "unlimited growth, off the film's composition, with solid CuI favoured; a dose converts or removes nearly all of the main solid within reach, so the amounts may depend on that assumed depth; the co-reactant by itself, from the clean face, goes on depositing its own metal", "225 to 650 °C": "unlimited growth, off the film's composition; the co-reactant by itself, from the clean face, goes on depositing its own metal"}, "°C": [100, 150, 200, 250, 300, 350, 400], "Cu in a cycle": [74, 120, 520, 2900, 13000, 40000, 78000], "Al in a cycle": [100, 600, 6000, 48000, 280000, 940000, 1800000], "Cu from the precursor alone": [1.9, 39, 430, 2800, 13000, 41000, 78000], "atoms from AlH(CH3)2 alone, in one dose after a long exposure of the clean face": [19, 420, 5200, 43000, 260000, 900000, 1800000]}, "RPBE": {"outcomes": {"50 to 100 °C": "self-limited growth, off the film's composition; a dose converts or removes nearly all of the main solid within reach, so the amounts may depend on that assumed depth", "125 °C": "unlimited growth, off the film's composition; a dose converts or removes nearly all of the main solid within reach, so the amounts may depend on that assumed depth", "150 to 175 °C": "unlimited growth; a dose converts or removes nearly all of the main solid within reach, so the amounts may depend on that assumed depth; the co-reactant by itself, from the clean face, goes on depositing its own metal", "200 to 575 °C": "unlimited growth, off the film's composition; a dose converts or removes nearly all of the main solid within reach, so the amounts may depend on that assumed depth; the co-reactant by itself, from the clean face, goes on depositing its own metal", "600 to 650 °C": "unlimited growth, off the film's composition; the co-reactant by itself, from the clean face, goes on depositing its own metal"}, "°C": [100, 150, 200, 250, 300, 350, 400], "Cu in a cycle": [26, 59, 82, 87, 89, 92, 100], "Al in a cycle": [24, 98, 550, 2700, 4600, 6100, 7800], "Cu from the precursor alone": [0, 0.0066, 0.061, 0.38, 1.6, 5.8, 17], "atoms from AlH(CH3)2 alone, in one dose after a long exposure of the clean face": [2.2, 46, 490, 2600, 4500, 6000, 7700]}, "rev-vdW-DF2, if every adsorbate crowds every other": {"50 °C": "self-limited growth, off the film's composition; a dose converts or removes nearly all of the main solid within reach, so the amounts may depend on that assumed depth", "75 °C": "growth; a dose converts or removes nearly all of the main solid within reach, so the amounts may depend on that assumed depth; the co-reactant by itself, from the clean face, goes on depositing its own metal", "100 °C": "unlimited growth, with solid CuI favoured; a dose converts or removes nearly all of the main solid within reach, so the amounts may depend on that assumed depth; the co-reactant by itself, from the clean face, goes on depositing its own metal", "125 to 150 °C": "unlimited growth, off the film's composition, with solid CuI favoured; a dose converts or removes nearly all of the main solid within reach, so the amounts may depend on that assumed depth; the co-reactant by itself, from the clean face, goes on depositing its own metal", "175 °C": "unlimited growth, off the film's composition, with solid CuI favoured; the co-reactant by itself, from the clean face, goes on depositing its own metal", "200 to 400 °C": "unlimited growth, off the film's composition; the co-reactant by itself, from the clean face, goes on depositing its own metal", "425 to 650 °C": "unlimited growth; the co-reactant by itself, from the clean face, goes on depositing its own metal"}, "rev-vdW-DF2, if a metal atom can join or leave the film with one halogen, as at a kink": {"50 °C": "unlimited growth, off the film's composition, with solid CuI favoured; a dose converts or removes nearly all of the main solid within reach, so the amounts may depend on that assumed depth; the co-reactant by itself, from the clean face, goes on depositing its own metal", "75 °C": "unlimited growth, with solid CuI favoured; a dose converts or removes nearly all of the main solid within reach, so the amounts may depend on that assumed depth; the co-reactant by itself, from the clean face, goes on depositing its own metal", "100 to 175 °C": "unlimited growth, off the film's composition, with solid CuI favoured; a dose converts or removes nearly all of the main solid within reach, so the amounts may depend on that assumed depth; the co-reactant by itself, from the clean face, goes on depositing its own metal", "200 to 650 °C": "unlimited growth, off the film's composition; the co-reactant by itself, from the clean face, goes on depositing its own metal"}}, "one_simulated_cycle": {"about": "Cycle 19 of rev-vdW-DF2's simulation at 50 °C, on each nm². Only the largest amounts are given.", "doses": [{"dose": "[CuI]3", "gases_given_off_less_taken_up": {"[CuI]3(g)": -12, "Al(CH3)I2(g)": 6.7, "H2(g)": 5.3, "AlI3(g)": 3.6, "[CuI]4(g)": -1.1, "AlHI2(g)": 0.82, "Al(CH3)3(g)": 0.35}, "left_after_its_purge": {"Cu*": 6.5, "I*": 6.4, "H*": 4.3, "AlI3*": 2.5}, "change_in_solids": {"Cu3Al(s)": 10, "Cu(s)": 8.6, "CuAl(s)": -5.3, "CuAl2(s)": -1.5, "Cu9Al4(s)": 0.021}}, {"dose": "AlH(CH3)2", "gases_given_off_less_taken_up": {"Al(CH3)3(g)": 110, "H2(g)": 86, "[AlH(CH3)2]2(g)": -80, "AlH(CH3)2(g)": -25, "Al(CH3)2I(g)": 13, "AlH2(CH3)(g)": 0.26, "Al(CH3)I2(g)": 0.014}, "left_after_its_purge": {"Al*": 9.6, "AlH2(CH3)*": 5.2, "H*": 4.5, "CH3*": 1.9, "AlH(CH3)*": 1.5, "I*": 0.76}, "change_in_solids": {"CuAl(s)": 36, "Cu3Al(s)": -10, "CuAl2(s)": 10, "Cu(s)": -8.6, "Cu2Al3(s)": 0.061}}]}, "simulated_window_up_to_400_°C": {"rev-vdW-DF2": "none", "r²SCAN+rVV10": "none", "optB88-vdW": "none", "RPBE": "none", "agreement": "No functional has one.", "rev-vdW-DF2, if every adsorbate crowds every other": "none", "rev-vdW-DF2, if a metal atom can join or leave the film with one halogen, as at a kink": "none", "self-limited growth, without the window's other conditions": {"rev-vdW-DF2": "none", "r²SCAN+rVV10": "none", "optB88-vdW": "50 °C", "RPBE": "50 to 100 °C"}}}